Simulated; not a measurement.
{"material": "amorphous Si₅₂Al₄₈ oxide", "nominal_atomic_percent": {"Al": 17.39, "O": 63.77, "Si": 18.84}, "how_its_cells_were_made": "The learned potential PET-MAD-S 1.6 cooled 6 melts of about 101 atoms (starting temperature 3700 to 4500 K) at 81 to 99 K/ps, with its pressure corrected to DFT's, to 45% of their starting temperature, and then to 300 K in a few ps. VASP, in r²SCAN+rVV10 without spin, then relaxed each glass's atoms and volume at 0 K. Springs kept the hot anions from pairing. So fast a quench leaves more disorder than a real glass has, and the composition may really crystallise or unmix.", "cells": 6, "density": {"method": "The volume that VASP's r²SCAN+rVV10 gave after the learned potential's quench.", "known_error": "It was 4% from the measured density (root mean square) in 45 oxide glasses and dense films.", "g_per_cm3": 2.58}, "thermal_conductivity": {"method": "Calculated by the harmonic theory of Allen and Feldman, in r²SCAN+rVV10 without spin, by our plane-wave PAW DFT code. That relaxed each cell's atoms again at its volume, to 0.003 eV/Å, and found its force constants by perturbation theory, at 500 eV and Γ. They were interpolated to 4×4×4 wavevectors, with the long-ranged forces of the Born charges. A mode's diffusivity sums its couplings to the others by the heat flux, and we gave that sum's delta function a Gaussian's standard deviation of 1.5 to 1.6 meV, which is four spacings of the lower half of the modes. The modes have Bose–Einstein statistics, and the structure is frozen at every temperature. Anharmonicity, the long free paths of sound waves, any electrons' heat and a film's interfaces are left out.", "known_error": "It usually reads low, and it failed its check on films. For about 55 bulk oxide glasses at room temperature, it gave a median 0.8 of the measured value, and 0.65 to 1.1 for eight in ten. About a quarter of those were measured as diffusivities, which we multiplied by our own heat capacities. For 19 oxide and nitride films the median was 0.8 too, but that range was 0.5 to 1.6, and it predicted the changes between one laboratory's films no better than assuming none. In–Zn and In–Ga–Zn oxides read 0.45 to 0.75, and no oxide of Hf or Zr could be checked. Other temperatures are nearly unchecked, and the cold values can be much lower still, as Si₃N₄'s was at 100 K.", "numerical_tests": "In tests on three to fourteen oxide cells each, other k-points, a higher cutoff or HSE06 moved the value at 300 K by under 2%. Twice the atoms moved Al₂O₃'s by 2%, and SiO₂'s by −1 ± 8%. VASP's force constants, with our own sum, agreed within 3% in two cells.", "at_300_k_w_per_m_k": 0.997, "its_standard_error_over_the_cells": 0.05, "by_cell_at_300_k_w_per_m_k": {"1": 1.18, "2": 0.837, "3": 0.957, "4": 0.993, "5": 1.04, "6": 0.968}, "thermal_diffusivity_at_300_k_mm2_per_s": 0.507, "by_temperature_w_per_m_k": {"100 K": 0.447, "150 K": 0.653, "200 K": 0.803, "250 K": 0.914, "300 K": 0.997, "400 K": 1.11, "500 K": 1.18, "600 K": 1.22}}, "minimum_thermal_conductivity": {"method": "Cahill and Pohl's formula, for comparison, with the speeds of sound from Voigt's averages of VASP's r²SCAN+rVV10 elastic constants. For those a learned potential proposed how the ions follow a strain.", "known_error": "For about 75 oxides and nitrides, the value at 300 K was a median 1.0 times the measured one, and 0.7 to 1.6 for eight in ten. Such cells' Young's moduli average about a fifth under the measured ones, so the speeds are probably a tenth low.", "longitudinal_and_transverse_speeds_km_per_s": [6.18, 3.62], "at_300_k_w_per_m_k": 1.1, "at_high_temperature_w_per_m_k": 1.3}, "thermodynamics": {"method": "Our harmonic sums over the same r²SCAN+rVV10 modes of our DFT code, at constant volume.", "known_error": "They weren't checked against measurements. They leave out anharmonicity, expansion, the glass transition and the configurational entropy.", "heat_capacity_j_per_g_k": {"100 K": 0.253, "150 K": 0.413, "200 K": 0.551, "250 K": 0.666, "300 K": 0.76, "400 K": 0.899, "500 K": 0.991, "600 K": 1.05}, "vibrational_entropy_at_300_k_j_per_k_and_mole_of_atoms": 13.9, "zero_point_energy_mev_per_atom": 98.4}, "vibrations": {"method": "Our sums over the same harmonic r²SCAN+rVV10 modes and Allen–Feldman diffusivities of our DFT code, with the cells pooled. A participation ratio is 1 where all atoms share a mode's energy equally.", "known_error": "They weren't checked against measurements. In four cells of various glasses, VASP's wavenumbers agreed within about 5 cm⁻¹ (root mean square). So small a cell describes the lowest band poorly, and overstates a localised mode's participation ratio.", "columns": ["per cent of the modes", "their mean diffusivity in mm²/s", "per cent of the conductivity at 300 K", "their mean participation ratio at Γ", "per cent of the infrared intensity at Γ, by the Born charges of every cell"], "by_wavenumber_per_cm": {"0 to 100": [4.4, 0.982, 13.7, 0.44, 0.3], "100 to 200": [11.9, 0.686, 25.0, 0.49, 1.1], "200 to 300": [13.2, 0.574, 21.6, 0.47, 3.0], "300 to 400": [13.5, 0.476, 16.4, 0.48, 6.6], "400 to 500": [11.4, 0.377, 9.5, 0.46, 9.7], "500 to 600": [8.2, 0.35, 5.3, 0.36, 6.7], "600 to 700": [7.6, 0.325, 3.8, 0.34, 8.9], "700 to 800": [7.7, 0.243, 2.2, 0.29, 9.9], "800 to 900": [5.5, 0.186, 1.0, 0.19, 11.8], "900 to 1000": [4.2, 0.104, 0.3, 0.1, 9.1], "1000 to 1100": [6.3, 0.158, 0.5, 0.13, 18.2], "1100 to 1200": [5.2, 0.248, 0.5, 0.12, 12.3], "1200 to 1300": [1.0, 0.267, 0.1, 0.07, 2.3]}}, "dielectric_response": {"method": "Perturbation theory in r²SCAN+rVV10 by our DFT code, on a shifted 2×2×2 mesh, with the ions' part from the harmonic modes at Γ. One soft mode can dominate that part in a cell, so these are medians over every cell.", "known_error": "These weren't themselves checked against measurements. In 356 oxide cells both constants were a median 2% above those of a method in VASP, whose static constant erred by about 25% against measured oxides. That one was 1.6 to 1.8 times too high for five of nine films with much La or Zr, and only 0.4 to 0.6 of the four highest measured constants, those of Nb₂O₅, SrTa₂O₆, LaLuO₃ and a bismuth borate.", "electronic_dielectric_constant": 2.39, "static_dielectric_constant": 5.58, "mean_born_charges_e": {"Al": 2.69, "O": -1.67, "Si": 3.17}}, "run_times": ["r²SCAN+rVV10 relaxation, perturbation theory with a field and Allen–Feldman sums in our DFT code, 6 runs (97 to 102 atoms): 398 to 432 s each on 16 vCPUs (AMD EPYC)."]}